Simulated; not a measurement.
{"formula": "RbZnScTe3", "space_group": "Cmcm", "property": "Bader charges", "method": {"name": "r²SCAN+rVV10, with Bader's analysis of the density", "program": "our DFT code", "known_error": "In our tests on over 100 crystals, our DFT code's and VASP's mean charges of an element differed by 0.01 e in the median, and by about 0.3 e at most, in perchlorates, where our DFT code's match a calculation with all the electrons."}, "notes": ["Sites are numbered by element in the order of the structure's list, and are given only where an element's atoms differ by 0.05 e or more.", "A Bader charge is not an oxidation state: in a salt it's usually smaller, and in an alloy it also counts how the atoms share the space.", "Our own script averages the atoms' charges, and gives any maximum of the density on a bond between two like atoms of a non-metal or metalloid to those atoms.", "The values leave out spin–orbit coupling.", "The remaining notes are on the crystal's structure and ground state.", "The gap in r²SCAN+rVV10 is typically 20 to 30% too narrow, by our tests.", "With spin–orbit coupling a gap in r²SCAN+rVV10 is usually too narrow, so it needn't be nearer the real one than the gap without."], "structure": {"cell": {"a": 4.248, "b": 15.976, "c": 11.215}, "sites": [["Rb", "4c", 0, 0.25, 0.25], ["Zn", "4c", 0, 0.5383, 0.25], ["Sc", "4a", 0, 0, 0], ["Te", "4c", 0, 0.9361, 0.25], ["Te", "8f", 0, 0.3768, 0.5506]], "relaxed_in": "r²SCAN+rVV10", "starting_structure": "a calculated one, made by putting other elements into a structure from the Materials Project or the Crystallography Open Database and relaxing it with the learned potential PET-OMat"}, "values": {"mean_charges_e": {"Rb": 0.8, "Zn": 0.52, "Sc": 1.72, "Te": -1.01}, "charges_of_unlike_sites_e": {"Te1": -0.97, "Te2": -1.03}, "mean_basin_volumes_Å3": {"Rb": 28.7, "Zn": 15.8, "Sc": 11.9, "Te": 44.6}}, "ground_state": {"method": "r²SCAN+rVV10", "program": "our DFT code", "energy_above_hull_meV_per_atom": 0, "magnetic_order": "none"}, "run_times": {"this_property": ["Our DFT code, r²SCAN+rVV10 single point with Bader charges (12 atoms, 120 k-points): 84 s on 4 vCPUs (Intel Xeon)."]}}